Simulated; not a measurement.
{"formula": "Ni8Ge2B3", "space_group": "Pmmn", "property": "electric field gradients and quadrupole couplings", "method": {"name": "r²SCAN", "program": "our DFT code", "known_error": "In our tests on 74 crystals, 83 quadrupole couplings of various elements lay typically 10% from the measured ones, and within 25% four times in five, though small ones can be far off."}, "notes": ["The gradients are for atoms at rest. Vzz is the tensor's principal value of largest size. A coupling is the size of eQVzz/h, for the isotope's tabulated quadrupole moment Q (Stone, IAEA, INDC(NDS)-0833, 2021). A site's number counts its element's sites in the structure's order."], "caution": "Some of these results are doubtful; see the notes after them.", "structure": {"origin_choice": 2, "cell": {"a": 2.929, "b": 14.52, "c": 6.017}, "sites": [["Ni", "2a", 0.25, 0.25, 0.0754], ["Ni", "2b", 0.25, 0.75, 0.2979], ["Ni", "4e", 0.25, 0.0235, 0.2006], ["Ni", "4e", 0.25, 0.1049, 0.6334], ["Ni", "4e", 0.25, 0.6634, 0.6594], ["Ge", "4e", 0.25, 0.6256, 0.0378], ["B", "2a", 0.25, 0.25, 0.4568], ["B", "4e", 0.25, 0.5327, 0.5402]], "relaxed_in": "r²SCAN", "starting_structure": "a measured one from the Crystallography Open Database"}, "values": {"sites": {"Ni1": {"Vzz_1e21_V_per_m2": 2.71, "asymmetry": 0.97, "isotope": "61Ni", "quadrupole_coupling_size_MHz": 10.6, "highest_NQR_line_MHz": 6.09}, "Ni2": {"Vzz_1e21_V_per_m2": 1.09, "asymmetry": 0.85, "isotope": "61Ni", "quadrupole_coupling_size_MHz": 4.29, "highest_NQR_line_MHz": 2.39}, "Ni3": {"Vzz_1e21_V_per_m2": 2.22, "asymmetry": 0.32, "isotope": "61Ni", "quadrupole_coupling_size_MHz": 8.69, "highest_NQR_line_MHz": 4.42}, "Ni4": {"Vzz_1e21_V_per_m2": 2.59, "asymmetry": 0.96, "isotope": "61Ni", "quadrupole_coupling_size_MHz": 10.2, "highest_NQR_line_MHz": 5.81}, "Ni5": {"Vzz_1e21_V_per_m2": -1.84, "asymmetry": 0.09, "isotope": "61Ni", "quadrupole_coupling_size_MHz": 7.2, "highest_NQR_line_MHz": 3.61}, "Ge": {"Vzz_1e21_V_per_m2": 10.2, "asymmetry": 0.15, "isotope": "73Ge", "quadrupole_coupling_size_MHz": 48.4, "highest_NQR_line_MHz": 8.05}, "B1": {"Vzz_1e21_V_per_m2": -0.4, "asymmetry": 0.39, "Vzz_axis": "along a", "isotope": "11B", "quadrupole_coupling_size_MHz": 0.393, "highest_NQR_line_MHz": 0.201}, "B2": {"Vzz_1e21_V_per_m2": -0.3, "asymmetry": 0.85, "Vzz_axis": "at 61° to its shortest bond (to B)", "isotope": "11B", "quadrupole_coupling_size_MHz": 0.299, "highest_NQR_line_MHz": 0.167}}}, "ground_state": {"method": "r²SCAN", "program": "our DFT code", "energy_above_hull_meV_per_atom": 0, "magnetic_order": "none"}, "notes_on_the_results": {"notes": ["By Löwdin's projections, B1's p orbital along the axis of Vzz holds 0.95 electrons, and the two across it 0.96 each on average; B2's p orbital along the axis of Vzz holds 0.98 electrons, and the two across it 0.92 each on average. These counts move charge from anions to cations, so they compare only between sites with like neighbours, and to about 0.03 electron. In our tests an imbalance of under 0.2 electron followed the gradient poorly.", "The gradient at Ni1, Ni2, Ni3, Ni4 and Ni5 is less sure than the known error says. In our repeats of gradients over 0.3 × 10²¹ V/m² that passed our other checks, our DFT code's and VASP's sizes differed by over a quarter at 17 of 48 sites of Ni and 12 of 44 of Ir, against 4% of all others.", "At Ni1, Ni2, Ni3, Ni4, Ni5 and Ge, a coarser mesh of k-points may change the gradient by up to a quarter, or by 0.04 × 10²¹ V/m² where it is small.", "Where the asymmetry is near 1, Vzz's sign and axis say little."]}, "run_times": {"this_property": ["Our DFT code, r²SCAN single point with electric field gradients, 2 runs (26 atoms): 28 s (200 k-points) and 39 s (420 k-points) on 16 vCPUs (AMD EPYC).", "Our DFT code, r²SCAN single point (26 atoms, 378 k-points): 55 s on 16 vCPUs (AMD EPYC).", "Together these used 33 vCPU-minutes."]}}